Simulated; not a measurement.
{"formula": "Na3Sb", "space_group": "P6_3/mmc", "property": "Seebeck coefficient against doping and temperature", "of": {"carriers": "electrons"}, "method": {"name": "Boltzmann equation at a constant relaxation time, on r²SCAN's bands with spin–orbit coupling and without rVV10", "program": "The DFT code and BoltzTraP2 26.3.1", "known_error": "In our tests on 18 doped crystals with gaps under 1 eV in r²SCAN, it missed 76 measured coefficients by 24 μV/K in the median, and nine in ten by under 100. Our checks add no k-points between the lines that a note describes, so a value can occasionally be off by several times what they show, above all where many bands cross near an edge, as in a supercell."}, "notes": ["Each mass is that of one parabolic band with as many electrons and the same conductivity or Seebeck coefficient. Those are of the electrons alone, and count the undoped crystal's own among them.", "The values without an axis are for grains of all orientations side by side.", "While one sign of carrier conducts, the coefficient depends on how the relaxation time changes with energy, and not on its length. The second set of values has scattering in proportion to the density of states, which in doped crystals missed measurements by more, nearly always falling short, and sometimes had the wrong sign.", "Doping only moves the Fermi level in the static crystal's bands, which is crude at 10²¹ per cm³. Phonon drag and polarons are left out, and whether the crystal can be so doped or so heated isn't calculated.", "The remaining notes are on the crystal's structure and ground state.", "Without spin–orbit coupling, a narrow gap in r²SCAN+rVV10 of a compound of Sb, Te, Hg or Tl can be too wide as well as too narrow.", "With spin–orbit coupling a gap in r²SCAN+rVV10 is usually too narrow, so it needn't be nearer the real one than the gap without."], "caution": "Some of these results are doubtful; see the notes after them.", "values": {"net_doping_per_cm3": [1e+18, 1e+19, 1e+20, 1e+21], "seebeck_coefficient_microvolt_per_K": {"300 K": [-229, -81, -24, null], "600 K": [-321, -146, -51, null], "900 K": [-375, -197, -88, null]}, "seebeck_coefficient_with_scattering_by_density_of_states_microvolt_per_K": {"300 K": [-180, -44, -4, null], "600 K": [-262, -92, -7, null], "900 K": [-312, -132, -13, null]}, "seebeck_coefficient_by_axis_microvolt_per_K": {"a": {"300 K": [-228, -80, -23, null], "600 K": [-320, -144, -49, null], "900 K": [-371, -195, -85, null]}, "c": {"300 K": [-231, -82, -25, null], "600 K": [-324, -149, -54, null], "900 K": [-382, -202, -92, null]}}, "conductivity_over_relaxation_time_1e18_per_ohm_m_s": {"300 K": [0.21, 1.9, 12, null], "600 K": [0.19, 1.8, 12, null], "900 K": [0.18, 1.6, 11, null]}, "conductivity_over_relaxation_time_by_axis_1e18_per_ohm_m_s": {"a": {"300 K": [0.2, 1.8, 11, null], "600 K": [0.18, 1.7, 11, null], "900 K": [0.17, 1.5, 10, null]}, "c": {"300 K": [0.22, 2.0, 14, null], "600 K": [0.2, 1.9, 14, null], "900 K": [0.19, 1.8, 13, null]}}, "undoped_seebeck_coefficient_microvolt_per_K": {"600 K": -570, "900 K": -391}, "undoped_seebeck_coefficient_with_scattering_by_density_of_states_microvolt_per_K": {"600 K": -710, "900 K": -463}, "undoped_seebeck_coefficient_by_axis_microvolt_per_K": {"a": {"600 K": -498, "900 K": -344}, "c": {"600 K": -716, "900 K": -484}}, "undoped_conductivity_over_relaxation_time_1e18_per_ohm_m_s": {"600 K": 0.001, "900 K": 0.032}, "undoped_conductivity_over_relaxation_time_by_axis_1e18_per_ohm_m_s": {"a": {"600 K": 0.0011, "900 K": 0.032}, "c": {"600 K": 0.001, "900 K": 0.033}}, "undoped_carriers_of_each_sign_per_cm3": {"600 K": 4800000000000000.0, "900 K": 1.7e+17}, "fermi_level_above_the_conduction_band_bottom_eV": {"300 K": [0.01, 0.12, 0.45, null], "600 K": [-0.06, 0.1, 0.44, null], "900 K": [-0.14, 0.06, 0.41, null]}, "conductivity_mass_in_electron_masses": {"300 K": [0.13, 0.15, 0.23, null], "600 K": [0.15, 0.16, 0.24, null], "900 K": [0.16, 0.17, 0.25, null]}, "seebeck_mass_in_electron_masses": {"300 K": [0.12, 0.13, 0.17, null], "600 K": [0.13, 0.14, 0.18, null], "900 K": [0.14, 0.15, 0.22, null]}, "highest_power_factor_over_relaxation_time_1e10_W_per_m_K2_s": {"300 K": 1.4, "600 K": 3.7, "900 K": 12}, "doping_at_that_power_factor_per_cm3": {"300 K": 4e+18, "600 K": 1e+19, "900 K": 2e+20}, "seebeck_coefficient_at_that_power_factor_microvolt_per_K": {"300 K": -138, "600 K": -134, "900 K": -87}, "with_a_coefficient_of_at_least_100_microvolt_per_K": {"highest_power_factor_over_relaxation_time_1e10_W_per_m_K2_s": {"900 K": 7.5}, "doping_at_that_power_factor_per_cm3": {"900 K": 6e+19}, "seebeck_coefficient_at_that_power_factor_microvolt_per_K": {"900 K": -101}}, "gap_of_these_bands_eV": 0.85}, "structure": {"cell": {"a": 5.305, "c": 9.436}, "sites": [["Na", "2b", 0, 0, 0.25], ["Na", "4f", "1/3", "2/3", 0.5832], ["Sb", "2c", "1/3", "2/3", 0.25]], "relaxed_in": "r²SCAN+rVV10", "starting_structure": "a measured one from the Crystallography Open Database"}, "ground_state": {"method": "r²SCAN+rVV10", "program": "dft", "energy_above_hull_meV_per_atom": 0, "magnetic_order": "none"}, "notes_on_the_results": {"notes": ["The bands have a gap of 0.85 eV, against a gap of 1.02 eV without spin–orbit coupling.", "Within 0.3 eV of their bottom, the conduction bands have minima at Γ (one valley).", "The sums count the calculated bands' states within 1.2 eV of the band edges, with BoltzTraP2's limit on the Fermi function's argument (fd._FD_XMAX) set to 60. For the second set, our script finds the mean squared velocity at each energy in bins of 0.005 meV, on up to eight randomly shifted k-meshes.", "BoltzTraP2 interpolated the bands from 142 k-points that symmetry leaves distinct, and misses further points near the edges by about 1 meV. The crystal's lattice planes lie up to 9.4 Å apart, so each k-point near a band edge was put on a line of 16 across the zone, at right angles to those planes. As a check, the sums were repeated with lines of half as many, and with a Fourier series that is smoother from one line to the next, each time with other random shifts. That changes the given tables of Seebeck coefficients and conductivities by 5% or less, with a coefficient's size taken as at least 86 μV/K and at most 500.", "The undoped values hang on the gap, and the coefficient above all on the assumption that electrons and holes have the same relaxation time. At 600 K they hold only for a perfect crystal, since a real one's defects can outnumber so few carriers. At 300 K so few carriers cross the gap that they aren't given.", "A null Seebeck coefficient at one doping is where the Fermi level would lie over 0.5 eV beyond the gap, which wasn't calculated.", "The highest power factor is sought among the dopings of 10¹⁷ to 10²¹ per cm³ that give the coefficient the carriers' own sign, and leave the Fermi level within 0.5 eV of the gap. At 900 K it is still rising at one of those limits. At 900 K its coefficient is under 100 μV/K in size, so the carriers' own conduction of heat would leave a poor thermoelectric."]}, "run_times": {"this_property": ["r²SCAN single point, 2 runs (8 atoms): 5 s (75 k-points) and 6 s (196 k-points) on 4 vCPUs (Intel Xeon).", "r²SCAN single point with band energies, 2 runs (8 atoms, 75 k-points): 4 s (bands at 3 k-points) and 7 s (bands at 48 k-points) on 4 vCPUs (Intel Xeon).", "r²SCAN+SOC single point with band energies, 3 runs (8 atoms, 75 k-points): from 8 s (bands at 35 k-points) to 9 s (bands at 24 k-points) on 16 vCPUs (AMD EPYC), summing to 25 s.", "r²SCAN+SOC single point with band energies (8 atoms, 75 k-points, bands at 3 k-points): 12 s on 4 vCPUs (AMD EPYC).", "r²SCAN+SOC single point with band energies (8 atoms, 75 k-points, bands at 98 k-points): 47 s on 4 vCPUs (Intel Xeon).", "BoltzTraP2, band interpolation and Boltzmann transport, 3 runs (8 atoms, 7 bands): from 17 s to 23 s (both of those: 142 irreducible k-points) on 4 vCPUs (Intel Xeon), summing to 62 s.", "BoltzTraP2, band interpolation and search for valleys (8 atoms, 7 bands, 50 irreducible k-points): 6 s on 4 vCPUs (AMD EPYC).", "Together these used 17 vCPU-minutes."]}}